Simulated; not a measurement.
{"formula": "NiTeSe3", "space_group": "C2/m", "property": "band gap", "method": {"name": "HSE06, without phonons or spin–orbit coupling, but for the values that name the coupling", "program": "dft", "known_error": "In our tests HSE06 closed several narrow gaps, of up to 0.3 eV, and an optical one of 0.75 eV. A zero can also be false where the real crystal has a lower symmetry."}, "notes": ["The calculation keeps the crystal's symmetry, so it could miss a gap that needs orbitals or charges to order, or atoms to pair."], "structure": {"cell": {"a": 16.725, "b": 4.032, "c": 7.192, "beta": 97.56}, "sites": [["Ni", "4i", 0.1701, 0, 0.3882], ["Te", "4i", 0.4266, 0, 0.1281], ["Se", "4i", 0.0297, 0, 0.354], ["Se", "4i", 0.1652, 0, 0.0574], ["Se", "4i", 0.3119, 0, 0.4462]], "relaxed_in": "r²SCAN", "starting_structure": "a calculated one from the Alexandria database"}, "values": {"band_gap_eV": 0.0, "band_gap_with_spin_orbit_eV": 0.0}, "ground_state": {"method": "r²SCAN", "program": "dft", "energy_above_hull_meV_per_atom": 129, "band_gap_eV": 0.0, "band_gap_with_spin_orbit_eV": 0.0, "magnetic_order": "none"}, "notes_on_the_results": {"notes": ["When HSE06 is made self-consistent with spin–orbit coupling, there is still no gap."]}, "run_times": {"this_property": ["HSE06 single point with band energies (10 atoms, 80 k-points, bands at 13 k-points): 40 s on 16 vCPUs (AMD EPYC).", "HSE06 single point (10 atoms, 80 k-points): 45 s on 16 vCPUs (Intel Xeon).", "r²SCAN+SOC single point with band energies (10 atoms, 120 k-points, with a search for the band edges over many further k-points): 57 s on 16 vCPUs (Intel Xeon).", "HSE06+SOC single point with band energies (10 atoms, 80 k-points, bands at 4 k-points): 9.5 min on 32 vCPUs (Intel Xeon).", "Together these used 5.7 vCPU-hours."]}}